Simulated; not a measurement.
{"step": "AlH(N(CH3)2)* → Al(N(CH3)2)* + H*", "face": "W(110)", "about": "Part of a network of reactions for the thermal atomic layer deposition of W on itself. The slab was cut from the crystal at rev-vdW-DF2's lattice (a = 3.172 Å), and is 6.7 Å thick, with its lowest 50% of atoms held. In rev-vdW-DF2's tests of this slab with Cl, CO and an adatom, a finer k-mesh than the energies' moved an energy of adsorption by up to 0.04 eV (2.1%), a wider cell (where the site was the same) by 0.010 eV (0.5%), and more held layers by 0.02 eV (0.8%), where the percentages are of those energies' mean size.", "method": "Plane-wave PAW DFT in our DFT code. rev-vdW-DF2 made the structures and vibrations, from starts that learned potentials proposed, and r²SCAN+rVV10, optB88-vdW and RPBE are single points on those structures. optB88-vdW is close kin to rev-vdW-DF2, so their agreement shows little, and RPBE has no dispersion, so it binds large fragments too weakly. A star marks what is adsorbed. Each fragment is alone in its cell on a clean face, where a film that grows is crowded and rough. Energies are electronic, with no zero-point energy unless they say so. The slab is W64, with its lowest 32 atoms held, in a cell of 1.14 nm² by 25 Å, with a dipole correction. Its k-mesh is 3×3 for structures and 3×3 for energies, which are extrapolated from a Gaussian smearing of 0.2 eV. Each energy had a search for lower electronic states. rev-vdW-DF2's also tested for a magnet, and the other methods have spin only where it found one. Wavenumbers are with the slab held still, so by the reduced mass the stretch of a bond to one of its atoms is too low, by up to about half where that atom is much the lighter. Reactants and products are each at their lowest found, and apart, from runs that aren't among those timed here. Atoms count as bonded within 1.22 times the sum of their covalent radii plus 0.1 Å, and hollows of different stacking aren't told apart.", "search": "The learned potential PET-MAD began 18 scans and 40 guesses with the bonds half made, and refined the lowest, which it also tried at 24 other places. Another learned potential climbed from 32 copies of the lowest tops. DFT tried 4 of the lowest paths, and a lower one may exist. Moves between sites and conformers are taken to be faster than the step. One calculator jumped between all these structures, which is the likely cause of any warning on its trajectory's energy.", "known_errors": ["Against 15 barriers of small molecules on Ru, Rh, Ir and NiAl, derived from measurements (three are those of functionals that match molecular beams, one of them RPBE), the mean absolute error was 0.41 eV (46% of the mean size) in rev-vdW-DF2, 0.50 (55%) in r²SCAN+rVV10, 0.35 (39%) in optB88-vdW and 0.16 (18%) in RPBE. On average rev-vdW-DF2 put the 7 from the gas 0.56 eV (77%) too low, the 5 splittings on the surface 0.29 eV (31%) too low and the 3 recombinations 0.28 eV (22%) too high. In rev-vdW-DF2, 29 differences between them of over 0.2 eV (0.87 on average) were 58% off, and 86% had the right sign. So rev-vdW-DF2 missed our pass mark (0.2 eV and 25%, with differences under 50% off and 85% right in sign). RPBE met it. Trends between faces are barely tested. No measured case had a halogen, a precursor or a large ligand, or was on Mo or a silicide.", "In all 26 whole reactions that were checked against tabulated enthalpies (of metal halides, carbonyls and RuO₄), all four methods put the way from the gaseous precursor to the film too far uphill, by a mean 1.6 to 1.9 eV a molecule (47% to 57% of the mean size). Their spread doesn't show this error, and how it's shared among the steps is unknown.", "A random 162 steps were searched again on PET-MAD alone, about three times as hard and from another seed. In rev-vdW-DF2 its top was over 0.1 eV lower (about 14% of a typical barrier) in 24, and that much higher in 11. Only 10 of the lower ones were converged saddles that lead to the products, and those were at most 0.5 eV lower.", "As a test of the program alone, VASP made r²SCAN+rVV10 single points on the same structures for 1099 steps of smaller fragments without spin. Its barriers differed from our DFT code's by a mean 0.004 eV (0.6% of their mean size), and by at most 0.03."], "outcome": "The top is a saddle that was converged on DFT's forces, with a negative curvature along its mode. DFT relaxations from its two sides gave the structures before and after it. Those could stop at 0.05 eV/Å, so either may be a shelf and no true minimum.", "top_above_the_reactants_eV": {"rev-vdW-DF2": 0.09, "r²SCAN+rVV10": 0.07, "optB88-vdW": 0.12, "RPBE": 0.06, "range": "0.06 eV, of values near zero (0.05 eV without RPBE)"}, "reaction_energy_eV": {"rev-vdW-DF2": -0.18, "r²SCAN+rVV10": -0.24, "optB88-vdW": -0.13, "RPBE": -0.22, "range": "0.11 eV, 57% of their mean size (0.11 eV without RPBE)", "signs": "agree"}, "rates": {"about": "By transition-state theory, at kT/h over the highest in free energy of the top and the two sides, with no tunnelling, diffusion or count of equivalent paths. Where two fragments meet, a constant is per site, and is to be multiplied by both coverages. The adsorbate's atoms vibrate harmonically on a rigid slab, with imaginary modes and those under 50 cm⁻¹ raised to that, which understates the entropy of what is loosely bound.", "°C": [200, 300, 400], "forward": {"rev-vdW-DF2_zero_point_change_to_the_top_eV": -0.04, "rev-vdW-DF2_prefactor_over_the_top_at_300_°C_per_s": "9.8e+12", "log10_rate_constant_per_s": {"rev-vdW-DF2": [12.4, 12.6, 12.7], "r²SCAN+rVV10": [12.6, 12.7, 12.8], "optB88-vdW": [12.1, 12.3, 12.5], "RPBE": [12.7, 12.8, 12.9], "range": [0.6, 0.5, 0.4], "range_without_RPBE": [0.5, 0.4, 0.3]}}, "backward": {"rev-vdW-DF2_zero_point_change_to_the_top_eV": -0.02, "rev-vdW-DF2_prefactor_over_the_top_at_300_°C_per_s": "2.6e+12", "log10_rate_constant_per_s": {"rev-vdW-DF2": [9.8, 10.3, 10.6], "r²SCAN+rVV10": [9.2, 9.8, 10.2], "optB88-vdW": [9.9, 10.4, 10.7], "RPBE": [9.6, 10.1, 10.5], "range": [0.7, 0.6, 0.5], "range_without_RPBE": [0.7, 0.6, 0.5]}}}, "in_rev-vdW-DF2": {"apart": {"AlH(N(CH3)2)*": "Al to 3 W; N to 1 W; H to 1 W", "Al(N(CH3)2)*": "Al to 4 W; N to 1 W", "H*": "H to 3 W"}, "along_the_path": {"before": {"eV_against_the_top_on_the_structures_mesh": -0.08, "parting_Al1–H11_Å": 1.78, "bonded": "Al to 4 W; N to 1 W; H to 1 W"}, "top": {"eV_against_the_top_on_the_structures_mesh": 0.0, "parting_Al1–H11_Å": 2.04, "bonded": "Al to 4 W; N to 1 W; H to 1 W"}, "after": {"eV_against_the_top_on_the_structures_mesh": -0.21, "parting_Al1–H11_Å": 3.36, "bonded": "Al to 4 W; N to 1 W; H to 3 W"}}, "at_the_top": {"bonds_to_the_slab_Å": {"Al1–W(s)": [2.57, 2.65, 2.79, 3.11], "N6–W(s)": [2.34], "H11–W(s)": [1.8]}, "own_bonds_Å": {"Al1–N6": 1.94, "C2–N6": 1.48, "N6–C7": 1.48}, "bader_charge_e": 0.11, "bader_charges_e": {"Al1": 1.3, "C2": 0.29, "N6": -1.32, "C7": 0.3}, "work_function_eV": {"clean": 5.02, "with_it": 4.25}, "d_band_centre_of_the_bonded_atoms_when_clean_eV": 0.0, "largest_move_of_a_slab_atom_Å": 0.15, "wavenumbers_cm-1": "471i 85 108 149 176 216 254 272 286 308 338 418 519 576 899 1002 1066 1095 1116 1190 1372 1397 1408 1424 1428 1440 1679 2873 2881 2930 2932 2965 3000", "structure_Å": "Al1 0.00 0.00 1.99; C2 -1.06 2.45 3.12; H3 -0.92 2.29 4.20; H4 -0.12 2.83 2.69; H5 -1.84 3.23 2.98; N6 -1.46 1.19 2.46; C7 -2.65 0.68 3.17; H8 -2.44 0.58 4.25; H9 -2.96 -0.29 2.78; H10 -3.49 1.39 3.05; H11 -1.57 -1.24 1.59; W(s) -1.63 1.28 0.13; W(s) -0.74 -1.46 0.00; W(s) 1.18 1.26 -0.03; W(s) 2.03 -1.37 0.07"}}, "run_times": ["a search for a fragment's poses with the learned potential PET-MAD (75 atoms): 267 s on 16 vCPUs (Intel Xeon).", "a search for a step's saddles with the learned potential PET-MAD (75 atoms): 301 s on 16 vCPUs (AMD EPYC).", "rev-vdW-DF2 search for a saddle and its ends in our DFT code, with the learned potential PET-MAD choosing the steps, 2 runs (75 atoms): 645 to 1,152 s each on 16 vCPUs (AMD EPYC).", "rev-vdW-DF2 relaxation of a slab in our DFT code (64 atoms): 78 s on 16 vCPUs (Intel Xeon).", "rev-vdW-DF2 single point on a slab in our DFT code, with a search for lower electronic states, 3 runs (64 to 75 atoms): 122 to 359 s each on 16 vCPUs (AMD EPYC, Intel Xeon).", "r²SCAN+rVV10 single point on a slab in our DFT code, with a search for lower electronic states, 2 runs (64 to 75 atoms): 151 to 224 s each on 16 vCPUs (AMD EPYC).", "optB88-vdW single point on a slab in our DFT code, with a search for lower electronic states, 2 runs (64 to 75 atoms): 45 to 90 s each on 16 vCPUs (AMD EPYC).", "RPBE single point on a slab in our DFT code, with a search for lower electronic states, 2 runs (64 to 75 atoms): 29 to 140 s each on 16 vCPUs (AMD EPYC, Intel Xeon).", "searches for saddles and their ends with a learned potential, and not DFT (75 atoms): 13 s on one shared H100.", "rev-vdW-DF2 force constants of an adsorbate by finite differences in our DFT code, 2 runs (75 atoms): 1,406 to 2,034 s each on 16 vCPUs (AMD EPYC, Intel Xeon)."]}